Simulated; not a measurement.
{"formula": "Tb", "space_group": "P6_3/mmc", "property": "the elastic constants, and the bulk, shear and Young's moduli", "method": {"name": "small strains, starting from the crystal as relaxed in optB86b-vdW", "program": "VASP 6.6.1", "run_in": "optB86b-vdW", "as_run": ["VASP strained the relaxed crystal, in optB86b-vdW."], "in_general": "The cell is strained slightly along each independent direction, its atoms are relaxed, and the elastic constants are read from the stresses, in the ground state's own method and magnetic order. The moduli are Hill's means for a dense polycrystal at 0 K. They say how a perfect crystal gives at first, and nothing of when it yields or breaks. Our DFT code, VASP or ABINIT gives the forces and stresses, and our own scripts fit the constants to them. Outside our DFT code they also relax the atoms, and they correct VASP's stress for its cutoff.", "caveats": ["Our PAW files hold the 4f electrons of Tb in the core, as those of a trivalent ion, so its 4f moments and levels are left out unless a method treats that shell by name."]}, "notes": ["VASP strained the relaxed crystal, in optB86b-vdW."], "structure": {"cell": {"a": 3.571, "c": 5.598}, "sites": [["Tb", "2c", "1/3", "2/3", 0.25]], "relaxed_in": "optB86b-vdW", "starting_structure": "a measured one from the Crystallography Open Database"}, "values": {"bulk_modulus_in_GPa": 42, "shear_modulus_in_GPa": 24, "Young's_modulus_in_GPa": 61}, "notes_on_the_results": {"notes": ["Elastic constants in GPa (atoms relaxed under strains of about 2%, x along a and y in the plane of a and b): C₁₁ = 73.6, C₁₂ = 23.3, C₁₃ = 25.0, C₃₃ = 86.5, C₄₄ = 21.9.", "A polycrystal, by Hill's mean: bulk modulus 42.1 GPa, shear modulus 24.4 GPa, Young's modulus 61.3 GPa, Poisson's ratio 0.26."]}, "run_times": {"this_calculation": ["The learned potential PET-OMat, finite-difference Hessian to precondition DFT's relaxation, 4 runs (2 atoms): 1 to 14 s each on 4 vCPUs (Intel Xeon), summing to 29 s.", "VASP, optB86b-vdW relaxation in a fixed cell for the elastic constants, 4 runs (2 atoms, 7,935 k-points): from 62 s (1 step) to 6.7 min (3 steps) on 16 vCPUs, summing to 14 min.", "Together these used 3.7 vCPU-hours."]}}